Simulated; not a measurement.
{"formula": "MnIn2Se2S2", "space_group": "C2", "property": "dielectric response", "method": {"name": "r²SCAN+rVV10 finite displacements for the vibrations and the Born charges, by forces and Berry phases, and PBEsol+U (U = 3.9 eV on Mn) perturbation theory for the electronic permittivity, at 0 K, in its magnetic order and averaged over that order's domains", "program": "dft", "known_error": "In our tests on magnetic insulators, nearly all with a U, PBEsol's electronic permittivity on its own structures was typically 17% above the measured one (17 crystals, whose mean errors ran from 5 to 40%), and in CrN, where it stood in as it does here, both permittivities were about 35% above those of one measured film."}, "notes": ["The indices and the reflectance, at normal incidence, hold well below the gap and above the vibrations, and the polarisability is by Clausius and Mossotti's relation. A single permittivity is a mean over directions, and the single index and the reflectance follow from the mean electronic permittivity. The principal indices are listed lowest first, and the birefringence is their spread.", "Tensors have x along a and y in the plane of a and b, and a Born tensor is that of the atom at its site's listed position, with a row for each direction of the field. An element's sites are numbered in the structure's order.", "The listed frequencies are harmonic, at Γ and transverse, with each degenerate set given once. Stability away from Γ wasn't calculated.", "The static permittivity is for a cell that keeps its shape, so it leaves out any part from a piezoelectric strain.", "The remaining notes are on the crystal's structure and ground state.", "Without a U, the gap in r²SCAN+rVV10 of a compound with moments on an open d shell can be several times too narrow.", "r²SCAN+rVV10 can choose the wrong magnetic order, or give one to a crystal that really has none."], "caution": "Some of these results are doubtful; see the notes after them.", "values": {"static_permittivity": 9.97, "electronic_permittivity": 6.77, "ionic_permittivity": 3.2, "refractive_index": 2.6, "principal_refractive_indices": [2.571, 2.596, 2.636], "birefringence": 0.064, "reflectance_below_the_gap": 0.198, "electronic_polarisability_Å3_per_formula_unit": 28.7, "static_permittivity_tensor": [[9.6, 0, -0.08], [0, 10.6, 0], [-0.08, 0, 9.72]], "electronic_permittivity_tensor": [[6.95, 0, 0.02], [0, 6.74, 0], [0.02, 0, 6.61]], "born_charges_e": [{"site": "Mn", "mean": 1.86, "tensor": [[1.99, 0, -0.28], [0, 1.66, 0], [0.48, 0, 1.93]]}, {"site": "In1", "mean": 2.81, "tensor": [[2.84, 0, 0.49], [0, 2.66, 0], [-0.6, 0, 2.93]]}, {"site": "In2", "mean": 2.83, "tensor": [[2.63, 0, -0.25], [0, 3.31, 0], [0.25, 0, 2.56]]}, {"site": "Se", "mean": -1.72, "tensor": [[-1.32, -0.72, -0.08], [-0.48, -1.71, -0.03], [-0.12, 0, -2.13]]}, {"site": "S", "mean": -2.03, "tensor": [[-2.41, -0.01, 0.1], [-0.1, -2.1, 0.59], [0.05, 0.57, -1.57]]}], "infrared_active_frequencies_cm-1": [68, 76, 81, 82, 103, 104, 163, 196, 199, 205, 205, 217, 238, 244, 295, 297, 302, 311], "permittivity_that_each_adds": [0.06, 0.05, 0.18, 0.04, 0.35, 0.13, 0.05, 0.0, 0.18, 0.51, 0.27, 0.3, 0.1, 0.03, 0.45, 0.3, 0.17, 0.03], "other_optical_frequencies_cm-1": [], "highest_polar_longitudinal_frequency_cm-1": 328}, "structure": {"cell": {"a": 7.992, "b": 11.298, "c": 5.648, "beta": 134.29}, "sites": [["Mn", "2a", 0, 0, 0], ["In", "2a", 0, 0.5073, 0], ["In", "2b", 0, 0.2605, 0.5], ["Se", "4c", 0.2313, 0.6422, 0.5153], ["S", "4c", 0.2381, 0.8789, 0.9806]], "relaxed_in": "r²SCAN+rVV10", "starting_structure": "a calculated one from the Open Quantum Materials Database"}, "ground_state": {"method": "r²SCAN+rVV10", "program": "dft", "energy_above_hull_meV_per_atom": 37, "magnetic_order": "antiferromagnetic"}, "notes_on_the_results": {"notes": ["Those differ slightly, which adds to the error of any difference between the runs, and can by itself fail a check.", "Perturbation theory here doesn't take r²SCAN with spin, so the electronic permittivity is PBEsol+U's, on the same structure. HSE06 gave no electronic permittivity. The response to a field didn't converge with the k-points of our usual mesh, and no finer one was run. So PBEsol stood in for HSE06, with a U of 3.9 eV on Mn. In our tests PBEsol+U's value was 8 to 34% above HSE06's in seven magnets, and 81% in one with a narrow gap, so it doesn't compare well with another crystal's in HSE06.", "Of the 3.20 that the ions add to the mean permittivity, 0.51 comes from the vibration at 205 cm⁻¹ (kinetic energy 56% Se and 41% In), 0.45 from that at 295 cm⁻¹ (74% S and 16% Mn) and 0.35 from that at 103 cm⁻¹ (55% In and 39% Se). The lowest vibration that adds 0.1 or more is at 81 cm⁻¹ (33% In, 30% Se and 30% Mn), and adds 0.18. The polar vibrations' mean frequency, weighted by what each adds and taken over inverse squares, is 154 cm⁻¹. That leaves out those under 76 cm⁻¹, which together add only 0.06.", "The lowest optical vibration's kinetic energy is 38% In, 36% Se and 16% Mn, and the highest one's 89% S.", "For comparison, the crystal was relaxed again and calculated wholly in PBEsol, with a U of 3.9 eV on Mn, without dispersion forces. Its volume there is 0.2% larger. Its gap on the k-mesh is then 1.34 eV. That gives a mean electronic permittivity of 6.80 and a static one of 10.0, with the lowest vibration at 66 cm⁻¹. That relaxation, and any run in PBEsol with phonons or Berry phases, count in this record's times, but not in its values.", "A separate calculation in HSE06, on the structure that is given, and free to go on to a finer k-mesh, gave a mean electronic permittivity of 5.75."]}, "run_times": {"this_property": ["r²SCAN+rVV10 finite-difference Γ-point phonons with their ground state (14 atoms, 60 k-points, spin-polarised): 11 min on 16 vCPUs (AMD EPYC).", "r²SCAN+rVV10 single point with Berry-phase polarisation, 43 runs (14 atoms, 75 k-points, spin-polarised): 17 to 34 s each on 16 vCPUs (AMD EPYC), summing to 19 min.", "HSE06 single point (14 atoms, 12 k-points, spin-polarised): 32 s on 16 vCPUs (AMD EPYC).", "HSE06 DFPT permittivity and Born charges with their ground state (14 atoms, 12 k-points, spin-polarised): 24 min on 32 vCPUs (AMD EPYC).", "PBEsol+U single point (14 atoms, 32 k-points, spin-polarised): 25 s on 4 vCPUs (AMD EPYC).", "PBEsol+U single point, 2 runs (14 atoms, 120 k-points, spin-polarised): 22 to 23 s each on 16 vCPUs (AMD EPYC).", "PBEsol+U single point with band energies, 4 runs (14 atoms, 120 k-points, spin-polarised): from 23 s (bands at 15 k-points) to 46 s (bands at 110 k-points) on 16 vCPUs (AMD EPYC), summing to 2.2 min.", "PBEsol+U DFPT permittivity and Born charges with their ground state (14 atoms, 12 k-points, spin-polarised): 91 s on 16 vCPUs (AMD EPYC).", "PBEsol+U DFPT permittivity and Born charges with their ground state (14 atoms, 72 k-points, further k-points of its own for the field's response, spin-polarised): 3.0 min on 16 vCPUs (AMD EPYC).", "PBEsol+U relaxation (14 atoms, 32 k-points, spin-polarised, 6 steps): 17 s on 16 vCPUs (AMD EPYC).", "PBEsol+U DFPT Γ-point phonons, permittivity and Born charges with their ground state (14 atoms, 72 k-points, 126-point k-mesh for the density and further k-points of its own for the field's response, spin-polarised): 4.5 min on 16 vCPUs (AMD EPYC).", "Together these used 24 vCPU-hours."]}}